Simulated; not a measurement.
{"step": "CH3CH(CH3)OH* → CH3CH(CH2)OH* + H*", "covered_by": "(MeCp)*, 3 in the cell, or 1.9 a nm²", "abbreviations": {"MeCp": "methylcyclopentadienyl, C6H7"}, "face": "Ru(0001)", "about": "Part of a network of reactions for the thermal atomic layer deposition of Ru on itself. The slab was cut from the crystal at rev-vdW-DF2's lattice (a = 2.711, c = 4.276 Å), and is 6.4 Å thick, with its lowest 50% of atoms held. In rev-vdW-DF2's tests of this slab with Cl, CO and an adatom, a finer k-mesh than the energies' moved an energy of adsorption by up to 0.01 eV (0.5%), a wider cell (where the site was the same) by 0.01 eV (0.6%), and more held layers by 0.07 eV (3.3%), where the percentages are of those energies' mean size.", "method": "Plane-wave PAW DFT in our DFT code. rev-vdW-DF2 made the structures and vibrations, from starts that learned potentials proposed, and r²SCAN+rVV10, optB88-vdW and RPBE are single points on those structures. optB88-vdW is close kin to rev-vdW-DF2, so their agreement shows little. RPBE has no dispersion, so it binds large fragments too weakly, to the slab and to each other. A star marks what is adsorbed. Energies are electronic, with no zero-point energy unless they say so. PET-MAD ran with D3 dispersion. The slab is Ru100, with its lowest 50 atoms held, in a cell of 1.59 nm² by 25 Å, with a dipole correction. Its k-mesh is 2×2 shifted for structures and 3×3 shifted for energies, which are extrapolated from a Gaussian smearing of 0.2 eV. Each energy had a search for lower electronic states. rev-vdW-DF2's also tested for a magnet, and the other methods have spin only where it found one. In a bond or a structure the slab's atoms are marked (s) and the layer's (l), and z is from the slab's highest atom under the layer alone. Atoms count as bonded within 1.22 times the sum of their covalent radii plus 0.1 Å, and hollows of different stacking aren't told apart. Wavenumbers are with the slab held still, so by the reduced mass the stretch of a bond to one of its atoms is too low, by up to about half where that atom is much the lighter. The layer is held still too, so the stretch of a heavy atom's bond to one of its light atoms can be several times too low. The layer's copies are spectators, and whatever the equation names is added to them. Every structure has that same count, which stay whole on the slab but are arranged anew, and its energy is taken against the layer alone, as its own search arranged it, which needn't be the lowest way. What is added can squeeze the spectators into the rest of a small cell, which can cost more than on a wide face at this coverage. Only a metal atom that is added, bare or in a complex, may bond to spectators, and not if one of its ligands is their like. Any other bond to one counts as another species, and so as another step. Whether such a layer would form, or last at a process's temperature, isn't tested here. Each reactant and product is at its lowest found, in a cell of its own with the whole layer.", "the_layer_alone_in_rev-vdW-DF2": {"copies_by_their_bonds": {"C to 1 Ru (×5)": 2, "C to 1 Ru (×4); C to 2 Ru": 1}}, "search": "The learned potential PET-MAD began 18 scans and 40 guesses with the bonds half made, tried tops in 64 further arrangements of the spectators, and refined the lowest. DFT tried 3 of its lowest paths, and a lower one may exist. Moves between sites, of the spectators too, are taken to be faster than the step.", "known_errors": ["Against 15 barriers of small molecules on Ru, Rh, Ir and NiAl, derived from measurements (three are those of functionals that match molecular beams, one of them RPBE), the mean absolute error was 0.41 eV (46% of the mean size) in rev-vdW-DF2, 0.50 (55%) in r²SCAN+rVV10, 0.35 (39%) in optB88-vdW and 0.16 (18%) in RPBE. On average rev-vdW-DF2 put the 7 from the gas 0.56 eV (77%) too low, the 5 splittings on the surface 0.29 eV (31%) too low and the 3 recombinations 0.28 eV (22%) too high. In rev-vdW-DF2, 29 differences between them of over 0.2 eV (0.87 on average) were 58% off, and 86% had the right sign. So rev-vdW-DF2 missed our pass mark (0.2 eV and 25%, with differences under 50% off and 85% right in sign). RPBE met it. Trends between faces are barely tested. No measured case had a halogen, a precursor or a large ligand, or was on Mo or a silicide.", "That check is of clean faces. Among spectators only two values were checked, water's binding among O on Ru and CO's barrier to burning among O on Rh (with 0.44 of a layer, against the measured 0.5), and the mean absolute error was 0.18 eV (20% of the mean size) in rev-vdW-DF2, 0.33 (37%) in r²SCAN+rVV10, 0.18 (21%) in optB88-vdW and 0.27 (30%) in RPBE. These are too few for a pass.", "A lower arrangement may exist. A fragment that is no step's reactant has seldom had such a start.", "Of 161 random states and tops on covered faces, a search twice as long from another seed found one lower by over 0.1 eV for 29 (18%), by 1.12 eV at most, and only a higher one for 25. It found one for 1 of the 2 that had none.", "In 14 random cases with no spin in the narrower cells, VASP's r²SCAN+rVV10 gave the saddles' heights over their two ends within 0.008 eV of this program's on average (1.0% of their mean size), and 0.04 eV at worst."], "outcome": "The top is a saddle that was converged on DFT's forces, with a negative curvature along its mode. DFT relaxations from its two sides gave the structures before and after it. Those could stop at 0.05 eV/Å, so either may be a shelf and no true minimum.", "top_above_the_reactants_eV": {"covered": {"rev-vdW-DF2": 0.77, "r²SCAN+rVV10": 0.74, "optB88-vdW": 0.88, "RPBE": 1.19, "range": "0.45 eV, 50% of their mean size (0.14 eV without RPBE)"}, "clean": {"rev-vdW-DF2": 0.6, "r²SCAN+rVV10": 0.57, "optB88-vdW": 0.71, "RPBE": 0.86}}, "top_above_the_free_molecule_eV": {"covered": {"rev-vdW-DF2": -0.03, "r²SCAN+rVV10": -0.21, "optB88-vdW": -0.03, "RPBE": 1.39, "range": "1.60 eV, 386% of their mean size (0.18 eV without RPBE)", "signs": "differ, but only by RPBE's"}, "clean": {"rev-vdW-DF2": -0.31, "r²SCAN+rVV10": -0.54, "optB88-vdW": -0.25, "RPBE": 0.84}}, "rise_of_the_top_from_the_clean_face_eV": {"rev-vdW-DF2": 0.28, "r²SCAN+rVV10": 0.32, "optB88-vdW": 0.22, "RPBE": 0.55, "range": "0.33 eV, 96% of their mean size (0.10 eV without RPBE)", "signs": "agree"}, "rates": {"about": "By transition-state theory, at kT/h over the highest in free energy of the top and the two sides, with no tunnelling, diffusion or count of equivalent paths. Where two fragments meet, a constant is per site, and is to be multiplied by both coverages. The adsorbate's atoms vibrate harmonically on a rigid slab, with imaginary modes and those under 50 cm⁻¹ raised to that, which understates the entropy of what is loosely bound. They leave out the layer's own vibrations and the entropy of its arrangements. The products apart have no energy here, so no rise to them is counted.", "°C": [200, 300, 400], "forward": {"rev-vdW-DF2_zero_point_change_to_the_top_eV": -0.17, "rev-vdW-DF2_prefactor_over_the_top_at_300_°C_per_s": "1.1e+12", "log10_rate_constant_per_s": {"rev-vdW-DF2": [5.6, 6.7, 7.6], "r²SCAN+rVV10": [5.9, 7.0, 7.8], "optB88-vdW": [4.4, 5.8, 6.7], "RPBE": [1.1, 3.0, 4.4], "range": [4.8, 4.0, 3.4], "range_without_RPBE": [1.5, 1.2, 1.1]}}, "from_the_gas": {"about": "Of an ideal gas that is trapped at every collision, and then either leaves or takes this step, on 15 sites a nm². It assumes a free way to where the path begins, which may be a ready hole in the layer, so the real chance may be orders of magnitude lower.", "collisions_per_site_and_s_at_10_Pa": [10000.0, 9500.0, 8700.0], "log10_chance_per_collision_if_the_way_in_is_free": {"rev-vdW-DF2": [-3.2, -3.4, -3.5], "r²SCAN+rVV10": [-1.3, -1.8, -2.1], "optB88-vdW": [-3.2, -3.4, -3.5], "RPBE": [-18.4, -15.9, -14.2], "range": [17.1, 14.1, 12.1], "range_without_RPBE": [1.9, 1.6, 1.4]}}}, "in_rev-vdW-DF2": {"apart": {"CH3CH(CH3)OH*": "O to 1 Ru", "H*": "H to 3 Ru"}, "along_the_path": {"before": {"eV_against_the_top_on_the_structures_mesh": -0.65, "parting_C1–H3_Å": 1.11, "bonded": "no bond to the slab"}, "top": {"eV_against_the_top_on_the_structures_mesh": 0.0, "parting_C1–H3_Å": 1.53, "bonded": "C to 1 Ru; H to 1 Ru; O to 1 Ru"}, "after": {"eV_against_the_top_on_the_structures_mesh": -0.68, "parting_C1–H3_Å": 2.84, "bonded": "C to 2 Ru; H to 3 Ru; H to 1 Ru; O to 1 Ru"}}, "at_the_top": {"bonds_to_the_slab_Å": {"C1–Ru(s)": [2.33], "H3–Ru(s)": [1.71], "O11–Ru(s)": [2.33]}, "own_bonds_Å": {"C1–C5": 1.52, "C5–C7": 1.51, "C5–O11": 1.46}, "bader_charge_e": -0.21, "bader_charges_e": {"C1": -0.17, "C5": 0.45, "C7": 0.01, "O11": -1.05}, "work_function_eV": {"the_layer_alone": 3.84, "with_it": 3.54}, "wavenumbers_cm-1": "1032i 89 94 119 132 207 257 317 352 362 413 568 593 726 789 896 946 986 1062 1106 1123 1215 1272 1332 1359 1383 1409 1428 1686 2828 2871 2934 2972 2976 3016 3269", "to_the_nearest_spectators_Å": ["H2–H(l) 2.39", "H10–H(l) 2.52", "O11–H(l) 2.69"], "structure_Å": "C1 0.00 0.00 2.29; H2 -0.08 -0.95 2.84; H3 -0.95 -0.57 1.23; H4 1.07 0.28 2.28; C5 -0.84 1.06 2.98; H6 -0.34 1.33 3.93; C7 -2.26 0.64 3.27; H8 -2.81 1.44 3.80; H9 -2.27 -0.26 3.90; H10 -2.80 0.42 2.33; O11 -0.92 2.30 2.21; H12 0.00 2.62 2.03; Ru(s) 0.09 -0.07 -0.04; Ru(s) -1.29 2.27 -0.09; H(l) -0.83 -3.21 2.62; H(l) -4.78 1.98 2.29; H(l) -0.79 4.99 2.27"}}, "notes": ["Some of the clean face's values are from a cell of another width.", "In RPBE the reactant lies above the free molecule at this structure, so barriers and rates from that state mean little there."], "doubts": ["The barrier to getting through the layer from the gas has no estimate here, and may be what limits this step."], "run_times": ["a search for a fragment's layers with the learned potential PET-MAD (217 atoms): 6,153 s on 16 vCPUs (AMD EPYC).", "anneals by molecular dynamics, and relaxations with a learned potential, and not DFT (139 atoms): 61 s on one shared H100.", "relaxations with a learned potential, and not DFT (139 atoms): 2 s on one shared H100.", "rev-vdW-DF2 relaxation of a slab in our DFT code, 4 runs (139 atoms): 289 to 749 s each on 16 vCPUs (AMD EPYC).", "rev-vdW-DF2 single point on a slab in our DFT code, with a search for lower electronic states, 3 runs (139 to 151 atoms): 61 to 1,246 s each on 16 vCPUs (AMD EPYC, Intel Xeon).", "a search for a fragment's poses with the learned potential PET-MAD (112 atoms): 652 s on 16 vCPUs (Intel Xeon).", "a search for a step's saddles with the learned potential PET-MAD, 2 runs (112 to 151 atoms): 778 to 1,937 s each on 16 vCPUs (AMD EPYC, Intel Xeon).", "a search for a fragment's poses among spectators with the learned potential PET-MAD (151 atoms): 893 s on 16 vCPUs (Intel Xeon).", "rev-vdW-DF2 search for a saddle and its ends in our DFT code, with the learned potential PET-MAD choosing the steps (151 atoms): 3,183 s on 16 vCPUs (Intel Xeon).", "r²SCAN+rVV10 single point on a slab in our DFT code, with a search for lower electronic states, 2 runs (139 to 151 atoms): 368 to 630 s each on 16 vCPUs (AMD EPYC).", "optB88-vdW single point on a slab in our DFT code, with a search for lower electronic states, 2 runs (139 to 151 atoms): 117 to 184 s each on 16 vCPUs (AMD EPYC, Intel Xeon).", "RPBE single point on a slab in our DFT code, with a search for lower electronic states, 2 runs (139 to 151 atoms): 131 to 171 s each on 16 vCPUs (AMD EPYC, Intel Xeon).", "rev-vdW-DF2 force constants of an adsorbate by finite differences in our DFT code, 2 runs (151 atoms): 1,540 to 1,622 s each on 16 vCPUs (Intel Xeon)."]}